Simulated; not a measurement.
{"formula": "Ba2Ag3InSn4", "space_group": "P-4m2", "property": "relaxed structure and formation energy", "method": {"name": "r²SCAN", "program": "dft", "known_error": "On alloys and other crystals with few anions or none in our tests, it missed measured formation enthalpies by 0.05 eV per atom and volumes by 1.5% on average. Its competing phases and elements may have used any of our builds. Put on one zero, their energies agreed within 0.13 meV per atom in nine of ten, but about one magnetic run in fifty ended in another state."}, "notes": ["A learned potential took the relaxation's first steps, and DFT finished it. No distortion of lower symmetry was looked for, except any that an order of spins or orbitals brings, so the crystal may be unstable against one.", "The values with spin–orbit coupling rest on a further run, with no atom moved. All the others leave it out.", "The hull is built from a list of measured and predicted phases of these elements, in the same method. Most of those were relaxed by a learned potential and then loosely by DFT, which in a few left the potential's cell as it was.", "In our tests the cohesive energies of 22 transition metals missed by 0.4 eV per atom on average, and a compound carries its elements' errors in proportion.", "The states at the Fermi level are averaged over about 0.1 eV.", "A label such as Ag1 counts that element's sites, in the structure's order.", "The formation energy is relative to bcc Ba, fcc Ag, tetragonal In and grey Sn.", "Our list of phases has no other structure of this formula, so none was compared.", "r²SCAN puts grey tin, the reference for Sn, about 0.1 eV per atom too far below white tin, the metal (against the real difference in Mehl et al., arXiv:2010.07168). So a metal's formation energy can be about 0.1 eV too high for each Sn atom, as our fit to measured intermetallics also finds, with a wide scatter. That changes its energy above the hull only where elemental Sn is a competing phase."], "values": {"formation_energy_eV_per_atom": -0.45, "energy_above_hull_meV_per_atom": 0, "cohesive_energy_eV_per_atom": 3.26, "band_gap_eV": 0.0, "states_at_fermi_level_per_eV_per_atom": 0.43, "unenhanced_sommerfeld_coefficient_mJ_per_K2_per_mol_of_atoms": 1.02, "density_g_per_cm3": 7.16, "volume_Å3_per_atom": 27.54, "magnetic_order": "none", "formation_energy_with_spin_orbit_eV_per_atom": -0.452, "band_gap_with_spin_orbit_eV": 0.0, "states_at_fermi_level_with_spin_orbit_per_eV_per_atom": 0.42, "dimensions_of_bonding": 3, "is_polar": false, "nearest_neighbours_Å": {"Ag–Sn": 2.76, "In–Sn": 2.92, "Ba–Sn": 3.64}, "neighbours": {"Ba": "8 Sn (4 at 3.64 and 4 at 3.83 Å), 6 Ag (4 at 3.67 and 2 at 3.86 Å) and 2 In at 3.86 Å", "Ag1": "4 Sn at 2.92 Å, 4 In at 3.38 Å and 4 Ba at 3.86 Å", "Ag2": "5 Sn (1 at 2.76 and 4 at 2.87 Å) and 4 Ba at 3.67 Å", "In": "4 Sn at 2.92 Å, 4 Ag at 3.38 Å and 4 Ba at 3.86 Å", "Sn1 and Sn2": "4 Ag at 2.87 Å, 4 Sn at 3.38 Å and 4 Ba at 3.83 Å [distorted cuboctahedron]", "Sn3": "3 Ag (1 at 2.76 and 2 at 2.92 Å), 2 In at 2.92 Å and 4 Ba at 3.64 Å"}, "lowest_mixture_of_other_formulas": [{"formula": "Ba2Ag3Sn5", "space_group": "Ibam", "share_of_atoms": 0.5, "formation_energy_eV_per_atom": -0.437, "structure_is_from": "Alexandria"}, {"formula": "BaAg2Sn2", "space_group": "I4/mmm", "share_of_atoms": 0.25, "formation_energy_eV_per_atom": -0.432, "structure_is_from": "the Materials Project"}, {"formula": "BaAgIn2Sn", "space_group": "I4mm", "share_of_atoms": 0.25, "formation_energy_eV_per_atom": -0.497, "structure_is_from": "OQMD"}], "energy_above_that_mixture_meV_per_atom": 0}, "structure": {"cell": {"a": 4.783, "c": 12.037}, "sites": [["Ba", "2g", 0, 0.5, 0.2514], ["Ag", "1a", 0, 0, 0], ["Ag", "2g", 0, 0.5, 0.6312], ["In", "1b", 0.5, 0.5, 0], ["Sn", "1c", 0.5, 0.5, 0.5], ["Sn", "1d", 0, 0, 0.5], ["Sn", "2g", 0, 0.5, 0.8609]], "relaxed_in": "r²SCAN", "before_relaxation": {"source": "a calculated one from the Alexandria database", "space_group": "P-4m2", "cell": {"a": 4.816, "c": 12.144}, "sites": [["Ba", "2g", 0, 0.5, 0.2509], ["Ag", "1a", 0, 0, 0], ["Ag", "2g", 0, 0.5, 0.6318], ["In", "1b", 0.5, 0.5, 0], ["Sn", "1c", 0.5, 0.5, 0.5], ["Sn", "1d", 0, 0, 0.5], ["Sn", "2g", 0, 0.5, 0.8604]]}}, "notes_on_the_results": {"notes": ["The relaxed crystal is itself among the listed phases, one from Alexandria.", "No lower state came from starting with parallel spins."]}, "run_times": {"relaxation_and_ground_state": ["The learned potential PET-MAD, first guess at the structure, which DFT may not use (10 atoms): 12 s on 4 vCPUs (Intel Xeon).", "r²SCAN single point, 5 runs (10 atoms): from 9 s (128 k-points, light settings) to 27 s (324 k-points) on 4 vCPUs (AMD EPYC), summing to 95 s.", "r²SCAN relaxation (10 atoms, 128 k-points, 5 steps): 33 s on 4 vCPUs (AMD EPYC).", "r²SCAN single point with band energies (10 atoms, 192 k-points, bands at 104 k-points): 16 s on 16 vCPUs (AMD EPYC).", "r²SCAN single point with density of states (10 atoms, 72 k-points, 576-point k-mesh for the density of states): 37 s on 4 vCPUs (AMD EPYC).", "r²SCAN+SOC single point with density of states (10 atoms, 72 k-points, 576-point k-mesh for the density of states): 39 s on 16 vCPUs (AMD EPYC).", "Together these used 26 vCPU-minutes."]}}